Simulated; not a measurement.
{"formula": "Tl2ReF6", "space_group": "P-3m1", "property": "magnetic ground state among collinear orders", "method": {"name": "r²SCAN", "program": "dft", "known_error": "On insulators without a U in our tests, it told rightly whether a magnet has a net moment or is an antiferromagnet in 124 of 135, missed measured ordered moments by 0.4 μB on average, and gave an order to 9 of 22 that really have none. Its competing phases and elements may have used any of our builds. Put on one zero, their energies agreed within 0.13 meV per atom in nine of ten, but about one magnetic run in fifty ended in another state."}, "notes": ["The moments are spins alone, and a site's is that within a sphere whose radius is about 0.4 of its atom's shortest bond. That holds only a third to three quarters of a 4d or 5d ion's spin.", "The values with spin–orbit coupling rest on a further run, with no atom moved and the spins started along c. All the others leave it out.", "With spin–orbit coupling a gap in r²SCAN is usually too narrow, so it needn't be nearer the real one than the gap without.", "The magnetic orders were compared without spin–orbit coupling, which is strong on Re, and can change which is lowest."], "caution": "Some of these results are doubtful; see the notes after them.", "structure": {"cell": {"a": 6.037, "c": 4.738}, "sites": [["Tl", "2d", "1/3", "2/3", 0.3005], ["Re", "1a", 0, 0, 0], ["F", "6i", 0.1579, 0.8421, 0.7755]], "relaxed_in": "r²SCAN", "starting_structure": "a calculated one, made by putting other elements into a structure from the Materials Project or the Crystallography Open Database and relaxing it with the learned potential PET-OMat"}, "values": {"magnetic_order": "antiferromagnetic", "kind_of_order_is_decided_in_this_method": true, "net_moment_μB_per_formula_unit": 0.0, "site_moments_μB": {"Re": [1.48, -1.48], "F": [0.07, -0.07]}, "with_spin_orbit": {"sizes_of_spin_moments_μB": {"Re": 1.44}}, "without_it_on_the_same_k_points": {"sizes_of_spin_moments_μB": {"Re": 1.48}}, "list_of_orders": [{"order": "the ground state's order (spins opposed in all of the Re–Re pairs at 4.74 Å and 2/3 at 6.04 Å)", "energy_meV_per_magnetic_atom": -0.8}, {"order": "spins opposed in none of the Re–Re pairs at 4.74 Å and 2/3 at 6.04 Å", "energy_meV_per_magnetic_atom": -0.5}, {"order": "spins opposed in all of the Re–Re pairs at 4.74 Å and none at 6.04 Å", "energy_meV_per_magnetic_atom": -0.4}, {"order": "parallel spins", "energy_meV_per_magnetic_atom": 0}]}, "ground_state": {"method": "r²SCAN", "program": "dft", "energy_above_hull_meV_per_atom": 0}, "notes_on_the_results": {"notes": ["By their coarse meshes of k-points, the list's energies can be several meV off.", "The lowest orders that were compared lie within 1 meV per magnetic atom of each other, so in this method the crystal would order only below about 10 K, if at all, unless other pairs of spins couple more strongly.", "Spins are opposed in all of the Re–Re pairs at 4.74 Å and in 2/3 at 6.04 Å. The spins form alternating (011) layers, 3.5 Å apart.", "This is the lowest state found from five collinear starts. The list's distances and energies, per Re, are from rougher runs with fewer k-points, on the structure relaxed from parallel spins. With the full k-points, and relaxed only where that promised a gain, this state lies 0.8 meV per Re below parallel spins. Relaxing this order promised next to no gain, so its structure is the one to which the parallel start relaxed. The list leaves out the state without moments, which lies at +1972.", "Without a U, the gap in r²SCAN of a compound with moments on an open d shell can be several times too narrow."]}}